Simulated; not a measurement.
{"material": "monolayer BiOBr on Mo(110)", "family": "contacts to monolayer semiconductors", "design": {"channel": "BiOBr", "contact": "Mo", "face": null}, "system": "monolayer BiOBr on Mo(110)", "channel": "BiOBr", "contact": "Mo", "contact_structure": "bcc", "contact_face": "(110)", "method": "One unstrained sheet on a slab of the contact, relaxed in r²SCAN+rVV10 by our DFT code, with 0.1 eV of Gaussian smearing, from a structure that the learned potential PET-MAD had chosen and relaxed. The Fermi level and the electrostatic potential are from r²SCAN+rVV10 single points in our DFT code. The work of separation is from r²SCAN+rVV10 single points on the whole and its two parts, in our DFT code. The free sheet's HSE06 band edges, from our DFT code, with spin–orbit shifts from HSE06 runs with and without the coupling in our DFT code, are placed by the electrostatic potential at the sheet's innermost atoms. The values are the cells' weighted mean. The check against measurements used spin–orbit shifts from r²SCAN+rVV10 in VASP, and wasn't repeated with the shifts that are used here.", "check_against_measurements": {"summary": "Against published spectra of 18 monolayers on clean conductors (such as those of Bruix et al.), hole barriers were 0.20 eV off (root mean square, and 0.64 at worst), and the change from one channel to another 0.13 eV off, while three monolayer transistors' electron barriers (Xing et al. and Liu et al.) were 0.16 to 0.63 eV under the calculated ones. The change from one contact to another is much less sure: in those spectra it was 0.23 eV off, no better than predicting no change (0.20), and in devices, mostly of thicker flakes that were calculated as one sheet, it was 0.34 eV off against 0.42, a gain that rests on one laboratory's series, with only 5 of 14 large calculated changes measured at half their size or more. One more measured contact gave no result, as its relaxation didn't settle. A later comparison, with one spectrum each of MoSSe, WSSe, PtTe₂, phosphorene, arsenene and PbI₂ (such as that of Sakano et al.), was worse: their hole barriers were 0.38 eV off (0.73 for phosphorene), and a change of channel 0.41 eV, against 0.73 for predicting none. Beyond those, only the dichalcogenides of Mo and W, PtSe₂, InSe and GaSe were compared. The other properties, the metallic compounds and most of the other contacts weren't.", "properties": {"electron barrier": {"bar": "missed, with an error of 0.23 eV in a change of contact in spectra, against 0.20 for predicting no change, though it met the bar in devices and, over all the spectra, for a change of channel", "least_change_taken_as_resolved": "0.45 eV"}, "hole barrier": {"bar": "missed, with an error of 0.23 eV in a change of contact in spectra, against 0.20 for predicting no change, though it met the bar in devices and, over all the spectra, for a change of channel", "least_change_taken_as_resolved": "0.45 eV"}}, "failed": {"a barrier's change between two contacts, against spectra": "an error in a change of 0.23 eV, against a bar of 0.40 and 0.20 for predicting no change, though it beat that against devices"}}, "limits": "This is an ideal, clean and static contact to an undoped sheet, unlike a metal that is evaporated straight onto one. The free sheet's edges are moved rigidly, which leaves out the contact's screening of the gap and the mixing of their states. Barriers read from transistors can be far lower. Only pure Fe, Co and Ni have spin, and no charge density wave is looked for, though a contact's free top layer can relax into one. The sheet can shift one thin slab's work function by up to about 0.3 eV.", "caution": "Some of these results are doubtful; see the notes after them.", "definitions": "The electron barrier is the sheet's conduction edge less the Fermi level, and the hole barrier the Fermi level less its valence edge. The spacing is between the two facing planes of atoms. The work of separation parts the two without letting either relax.", "free_sheet": {"structure": "matlockite type", "lattice_A": [3.898, 3.898], "ionisation_energy_eV": 7.879, "electron_affinity_eV": 4.886}, "values": {"electron_barrier_eV": -0.738, "hole_barrier_eV": 3.732, "work_function_of_slab_underside_eV": 4.797, "vacuum_level_change_on_adding_sheet_eV": -0.583, "rigid_work_of_separation_J_per_m2": 0.695, "spacing_between_outer_planes_A": 2.581}, "cells": [{"contact_thickness": "4 planes", "contact_strains": [-0.0011, -0.0324], "area_A2": 121.58, "weight": 0.5, "values": {"electron_barrier_eV": -0.725, "hole_barrier_eV": 3.719, "work_function_of_slab_underside_eV": 4.821, "vacuum_level_change_on_adding_sheet_eV": -0.59, "rigid_work_of_separation_J_per_m2": 0.691, "spacing_between_outer_planes_A": 2.576}, "largest_force_eV_per_A": 0.036, "structure_from_learned_potential": {"cell_A": [[3.898, 7.797, 0.0], [-11.695, 7.797, 0.0], [0.0, 0.0, 29.014]], "symbols": ["Bi", "Br", "Bi", "O", "O", "Br", "Bi", "Br", "Bi", "O", "O", "Br", "Bi", "Br", "Bi", "O", "O", "Br", "Bi", "Br", "Bi", "O", "O", "Br", "Bi", "Br", "Bi", "O", "O", "Br", "Bi", "Br", "Bi", "O", "O", "Br", "Bi", "Br", "Bi", "O", "O", "Br", "Bi", "Br", "Bi", "O", "O", "Br", "Mo", "Mo", "Mo", "Mo", "Mo", "Mo", "Mo", "Mo", "Mo", "Mo", "Mo", "Mo", "Mo", "Mo", "Mo", "Mo", "Mo", "Mo", "Mo", "Mo", "Mo", "Mo", "Mo", "Mo", "Mo", "Mo", "Mo", "Mo", "Mo", "Mo", "Mo", "Mo", "Mo", "Mo", "Mo", "Mo", "Mo", "Mo", "Mo", "Mo", "Mo", "Mo", "Mo", "Mo", "Mo", "Mo", "Mo", "Mo", "Mo", "Mo", "Mo", "Mo", "Mo", "Mo", "Mo", "Mo", "Mo", "Mo", "Mo", "Mo", "Mo", "Mo", "Mo", "Mo", "Mo", "Mo", "Mo", "Mo", "Mo", "Mo", "Mo", "Mo"], "positions_A": [[-9.288, 9.091, 20.413], [-7.34, 11.032, 22.014], [-7.35, 11.031, 17.924], [-9.275, 11.053, 19.139], [-7.341, 9.092, 19.121], [-9.286, 9.096, 16.353], [-9.286, 13.001, 20.412], [-7.333, 14.934, 22.014], [-7.325, 14.946, 17.926], [-9.276, 14.944, 19.11], [-7.34, 12.984, 19.116], [-9.326, 12.999, 16.047], [-5.385, 5.188, 20.4], [-3.432, 7.13, 21.998], [-3.449, 7.15, 17.89], [-5.395, 7.136, 19.125], [-3.437, 5.19, 19.109], [-5.444, 5.206, 16.316], [-5.399, 9.077, 20.404], [-3.43, 11.021, 22.005], [-3.441, 11.035, 17.909], [-5.402, 11.03, 19.112], [-3.451, 9.085, 19.118], [-5.491, 8.946, 16.06], [-5.394, 12.974, 20.42], [-3.436, 14.925, 22.005], [-3.455, 14.91, 17.898], [-5.404, 14.918, 19.144], [-3.456, 12.957, 19.135], [-5.355, 12.978, 16.06], [-1.482, 1.306, 20.406], [0.457, 3.24, 22.002], [0.471, 3.265, 17.892], [-1.48, 3.242, 19.125], [0.461, 1.284, 19.121], [-1.377, 1.409, 16.039], [-1.49, 5.2, 20.395], [0.456, 7.146, 22.005], [0.461, 7.151, 17.906], [-1.48, 7.156, 19.102], [0.476, 5.218, 19.124], [-1.44, 5.181, 16.32], [-1.489, 9.093, 20.401], [0.459, 11.043, 21.999], [0.472, 11.037, 17.892], [-1.495, 11.028, 19.102], [0.473, 9.095, 19.118], [-1.492, 9.091, 16.176], [0.046, -0.019, 13.571], [1.884, 3.867, 13.674], [-0.399, 2.62, 13.672], [1.491, 6.481, 13.642], [-0.896, 5.211, 13.692], [-3.25, 3.874, 13.565], [1.12, 9.049, 13.652], [-1.314, 7.805, 13.677], [-3.668, 6.512, 13.563], [-6.029, 5.179, 13.691], [-1.714, 10.385, 13.679], [-4.146, 9.138, 13.654], [-6.52, 7.772, 13.67], [-8.812, 6.523, 13.674], [-4.519, 11.705, 13.643], [-6.968, 10.414, 13.566], [-9.31, 9.092, 13.715], [-7.363, 12.993, 13.647], [-10.288, 7.147, 11.468], [-8.338, 11.046, 11.468], [0.975, 1.949, 11.468], [2.924, 5.848, 11.468], [0.542, 4.548, 11.468], [-1.841, 3.249, 11.468], [2.491, 8.447, 11.468], [0.108, 7.147, 11.468], [-2.274, 5.848, 11.468], [-4.656, 4.548, 11.468], [-0.325, 9.746, 11.468], [-2.707, 8.447, 11.468], [-5.09, 7.147, 11.468], [-7.472, 5.848, 11.468], [-3.14, 11.046, 11.468], [-5.523, 9.746, 11.468], [-7.905, 8.447, 11.468], [-5.956, 12.345, 11.468], [-8.88, 6.497, 9.183], [-6.931, 10.396, 9.183], [-9.313, 9.096, 9.183], [-7.364, 12.995, 9.183], [1.949, 3.898, 9.183], [-0.433, 2.599, 9.183], [0.0, 0.0, 9.183], [1.516, 6.497, 9.183], [-0.866, 5.198, 9.183], [-3.249, 3.898, 9.183], [1.083, 9.096, 9.183], [-1.3, 7.797, 9.183], [-3.682, 6.497, 9.183], [-6.064, 5.198, 9.183], [-1.733, 10.396, 9.183], [-4.115, 9.096, 9.183], [-6.497, 7.797, 9.183], [-4.548, 11.695, 9.183], [-7.472, 5.848, 7.0], [-5.523, 9.746, 7.0], [-7.905, 8.447, 7.0], [-5.956, 12.345, 7.0], [-8.338, 11.046, 7.0], [0.975, 1.949, 7.0], [-10.288, 7.147, 7.0], [2.924, 5.848, 7.0], [0.542, 4.548, 7.0], [-1.841, 3.249, 7.0], [2.491, 8.447, 7.0], [0.108, 7.147, 7.0], [-2.274, 5.848, 7.0], [-4.656, 4.548, 7.0], [-0.325, 9.746, 7.0], [-2.707, 8.447, 7.0], [-5.09, 7.147, 7.0], [-3.14, 11.046, 7.0]]}, "structure_after_dft": {"cell_A": [[3.898, 7.797, 0.0], [-11.695, 7.797, 0.0], [0.0, 0.0, 29.014]], "symbols": ["Bi", "Br", "Bi", "O", "O", "Br", "Bi", "Br", "Bi", "O", "O", "Br", "Bi", "Br", "Bi", "O", "O", "Br", "Bi", "Br", "Bi", "O", "O", "Br", "Bi", "Br", "Bi", "O", "O", "Br", "Bi", "Br", "Bi", "O", "O", "Br", "Bi", "Br", "Bi", "O", "O", "Br", "Bi", "Br", "Bi", "O", "O", "Br", "Mo", "Mo", "Mo", "Mo", "Mo", "Mo", "Mo", "Mo", "Mo", "Mo", "Mo", "Mo", "Mo", "Mo", "Mo", "Mo", "Mo", "Mo", "Mo", "Mo", "Mo", "Mo", "Mo", "Mo", "Mo", "Mo", "Mo", "Mo", "Mo", "Mo", "Mo", "Mo", "Mo", "Mo", "Mo", "Mo", "Mo", "Mo", "Mo", "Mo", "Mo", "Mo", "Mo", "Mo", "Mo", "Mo", "Mo", "Mo", "Mo", "Mo", "Mo", "Mo", "Mo", "Mo", "Mo", "Mo", "Mo", "Mo", "Mo", "Mo", "Mo", "Mo", "Mo", "Mo", "Mo", "Mo", "Mo", "Mo", "Mo", "Mo", "Mo", "Mo"], "positions_A": [[-9.299, 9.091, 20.41], [-7.353, 11.037, 22.003], [-7.364, 11.031, 17.933], [-9.294, 11.052, 19.15], [-7.35, 9.105, 19.134], [-9.303, 9.09, 16.372], [-9.295, 12.999, 20.424], [-7.348, 14.938, 22.003], [-7.339, 14.947, 17.934], [-9.292, 14.939, 19.129], [-7.352, 12.989, 19.139], [-9.361, 12.955, 16.132], [-5.395, 5.188, 20.404], [-3.454, 7.139, 21.984], [-3.472, 7.158, 17.911], [-5.412, 7.137, 19.152], [-3.453, 5.191, 19.121], [-5.452, 5.188, 16.325], [-5.412, 9.085, 20.413], [-3.448, 11.033, 21.986], [-3.455, 11.045, 17.92], [-5.411, 11.039, 19.129], [-3.465, 9.088, 19.138], [-5.489, 9.01, 16.108], [-5.406, 12.981, 20.422], [-3.452, 14.929, 21.982], [-3.454, 14.906, 17.9], [-5.407, 14.924, 19.148], [-3.462, 12.962, 19.147], [-5.347, 13.023, 16.134], [-1.493, 1.299, 20.414], [0.449, 3.253, 21.983], [0.449, 3.273, 17.901], [-1.493, 3.245, 19.152], [0.447, 1.277, 19.135], [-1.414, 1.378, 16.1], [-1.511, 5.194, 20.404], [0.444, 7.151, 21.986], [0.446, 7.135, 17.922], [-1.495, 7.157, 19.113], [0.455, 5.218, 19.148], [-1.456, 5.196, 16.328], [-1.504, 9.09, 20.404], [0.45, 11.043, 21.985], [0.464, 11.023, 17.912], [-1.512, 11.024, 19.112], [0.458, 9.093, 19.138], [-1.506, 9.089, 16.19], [-0.006, -0.006, 13.588], [1.924, 3.877, 13.667], [-0.422, 2.623, 13.648], [1.535, 6.484, 13.624], [-0.905, 5.21, 13.676], [-3.257, 3.883, 13.582], [1.114, 9.078, 13.623], [-1.328, 7.796, 13.662], [-3.674, 6.513, 13.583], [-6.024, 5.185, 13.675], [-1.703, 10.397, 13.661], [-4.148, 9.115, 13.624], [-6.506, 7.773, 13.647], [-8.855, 6.515, 13.664], [-4.568, 11.708, 13.626], [-6.927, 10.402, 13.586], [-9.312, 9.097, 13.689], [-7.364, 12.995, 13.6], [-10.288, 7.147, 11.45], [-8.338, 11.046, 11.45], [0.975, 1.949, 11.45], [2.924, 5.848, 11.45], [0.542, 4.548, 11.45], [-1.841, 3.249, 11.45], [2.491, 8.447, 11.45], [0.108, 7.147, 11.45], [-2.274, 5.848, 11.45], [-4.656, 4.548, 11.45], [-0.325, 9.746, 11.45], [-2.707, 8.447, 11.45], [-5.09, 7.147, 11.45], [-7.472, 5.848, 11.45], [-3.14, 11.046, 11.45], [-5.523, 9.746, 11.45], [-7.905, 8.447, 11.45], [-5.956, 12.345, 11.45], [-8.88, 6.497, 9.183], [-6.931, 10.396, 9.183], [-9.313, 9.096, 9.183], [-7.364, 12.995, 9.183], [1.949, 3.898, 9.183], [-0.433, 2.599, 9.183], [0.0, 0.0, 9.183], [1.516, 6.497, 9.183], [-0.866, 5.198, 9.183], [-3.249, 3.898, 9.183], [1.083, 9.096, 9.183], [-1.3, 7.797, 9.183], [-3.682, 6.497, 9.183], [-6.064, 5.198, 9.183], [-1.733, 10.396, 9.183], [-4.115, 9.096, 9.183], [-6.497, 7.797, 9.183], [-4.548, 11.695, 9.183], [-7.472, 5.848, 7.0], [-5.523, 9.746, 7.0], [-7.905, 8.447, 7.0], [-5.956, 12.345, 7.0], [-8.338, 11.046, 7.0], [0.975, 1.949, 7.0], [-10.288, 7.147, 7.0], [2.924, 5.848, 7.0], [0.542, 4.548, 7.0], [-1.841, 3.249, 7.0], [2.491, 8.447, 7.0], [0.108, 7.147, 7.0], [-2.274, 5.848, 7.0], [-4.656, 4.548, 7.0], [-0.325, 9.746, 7.0], [-2.707, 8.447, 7.0], [-5.09, 7.147, 7.0], [-3.14, 11.046, 7.0]]}}, {"contact_thickness": "5 planes", "contact_strains": [-0.0011, -0.0324], "area_A2": 121.58, "weight": 0.5, "values": {"electron_barrier_eV": -0.751, "hole_barrier_eV": 3.745, "work_function_of_slab_underside_eV": 4.774, "vacuum_level_change_on_adding_sheet_eV": -0.575, "rigid_work_of_separation_J_per_m2": 0.698, "spacing_between_outer_planes_A": 2.587}, "largest_force_eV_per_A": 0.029, "structure_from_learned_potential": {"cell_A": [[3.898, 7.797, 0.0], [-11.695, 7.797, 0.0], [0.0, 0.0, 31.284]], "symbols": ["Bi", "Br", "Bi", "O", "O", "Br", "Bi", "Br", "Bi", "O", "O", "Br", "Bi", "Br", "Bi", "O", "O", "Br", "Bi", "Br", "Bi", "O", "O", "Br", "Bi", "Br", "Bi", "O", "O", "Br", "Bi", "Br", "Bi", "O", "O", "Br", "Bi", "Br", "Bi", "O", "O", "Br", "Bi", "Br", "Bi", "O", "O", "Br", "Mo", "Mo", "Mo", "Mo", "Mo", "Mo", "Mo", "Mo", "Mo", "Mo", "Mo", "Mo", "Mo", "Mo", "Mo", "Mo", "Mo", "Mo", "Mo", "Mo", "Mo", "Mo", "Mo", "Mo", "Mo", "Mo", "Mo", "Mo", "Mo", "Mo", "Mo", "Mo", "Mo", "Mo", "Mo", "Mo", "Mo", "Mo", "Mo", "Mo", "Mo", "Mo", "Mo", "Mo", "Mo", "Mo", "Mo", "Mo", "Mo", "Mo", "Mo", "Mo", "Mo", "Mo", "Mo", "Mo", "Mo", "Mo", "Mo", "Mo", "Mo", "Mo", "Mo", "Mo", "Mo", "Mo", "Mo", "Mo", "Mo", "Mo", "Mo", "Mo", "Mo", "Mo", "Mo", "Mo", "Mo", "Mo", "Mo", "Mo", "Mo", "Mo", "Mo", "Mo", "Mo", "Mo", "Mo", "Mo", "Mo", "Mo"], "positions_A": [[-9.306, 9.103, 22.687], [-7.356, 11.042, 24.283], [-7.367, 11.04, 20.199], [-9.289, 11.065, 21.413], [-7.358, 9.102, 21.393], [-9.302, 9.103, 18.622], [-9.301, 13.015, 22.685], [-7.351, 14.948, 24.284], [-7.341, 14.961, 20.198], [-9.291, 14.957, 21.382], [-7.355, 12.997, 21.387], [-9.322, 13.009, 18.31], [-5.405, 5.197, 22.663], [-3.45, 7.138, 24.262], [-3.468, 7.158, 20.156], [-5.415, 7.148, 21.39], [-3.457, 5.2, 21.375], [-5.466, 5.214, 18.583], [-5.413, 9.086, 22.673], [-3.446, 11.031, 24.273], [-3.461, 11.044, 20.173], [-5.417, 11.04, 21.384], [-3.469, 9.093, 21.383], [-5.504, 8.952, 18.326], [-5.41, 12.986, 22.687], [-3.451, 14.935, 24.271], [-3.474, 14.924, 20.164], [-5.421, 14.932, 21.414], [-3.477, 12.969, 21.397], [-5.389, 12.982, 18.321], [-1.501, 1.321, 22.672], [0.439, 3.257, 24.27], [0.459, 3.279, 20.162], [-1.498, 3.255, 21.388], [0.445, 1.299, 21.391], [-1.405, 1.442, 18.324], [-1.509, 5.21, 22.661], [0.437, 7.16, 24.271], [0.447, 7.16, 20.174], [-1.497, 7.164, 21.367], [0.463, 5.229, 21.395], [-1.449, 5.192, 18.587], [-1.507, 9.103, 22.664], [0.44, 11.054, 24.262], [0.454, 11.049, 20.154], [-1.517, 11.038, 21.366], [0.455, 9.106, 21.382], [-1.508, 9.094, 18.445], [0.048, -0.021, 15.833], [1.883, 3.868, 15.94], [-0.4, 2.62, 15.941], [1.49, 6.485, 15.911], [-0.896, 5.21, 15.958], [-3.252, 3.874, 15.833], [1.12, 9.049, 15.924], [-1.315, 7.805, 15.944], [-3.669, 6.512, 15.831], [-6.03, 5.179, 15.96], [-1.714, 10.385, 15.949], [-4.146, 9.136, 15.922], [-6.523, 7.772, 15.941], [-8.81, 6.523, 15.94], [-4.515, 11.704, 15.908], [-6.968, 10.414, 15.833], [-9.312, 9.094, 15.982], [-7.359, 12.989, 15.922], [-10.288, 7.147, 13.734], [-8.338, 11.046, 13.734], [0.975, 1.949, 13.734], [2.924, 5.848, 13.734], [0.542, 4.548, 13.734], [-1.841, 3.249, 13.734], [2.491, 8.447, 13.734], [0.108, 7.147, 13.734], [-2.274, 5.848, 13.734], [-4.656, 4.548, 13.734], [-0.325, 9.746, 13.734], [-2.707, 8.447, 13.734], [-5.09, 7.147, 13.734], [-7.472, 5.848, 13.734], [-3.14, 11.046, 13.734], [-5.523, 9.746, 13.734], [-7.905, 8.447, 13.734], [-5.956, 12.345, 13.734], [-8.88, 6.497, 11.452], [-6.931, 10.396, 11.452], [-9.313, 9.096, 11.452], [-7.364, 12.995, 11.452], [1.949, 3.898, 11.452], [-0.433, 2.599, 11.452], [0.0, 0.0, 11.452], [1.516, 6.497, 11.452], [-0.866, 5.198, 11.452], [-3.249, 3.898, 11.452], [1.083, 9.096, 11.452], [-1.3, 7.797, 11.452], [-3.682, 6.497, 11.452], [-6.064, 5.198, 11.452], [-1.733, 10.396, 11.452], [-4.115, 9.096, 11.452], [-6.497, 7.797, 11.452], [-4.548, 11.695, 11.452], [-7.472, 5.848, 9.187], [-5.523, 9.746, 9.187], [-7.905, 8.447, 9.187], [-5.956, 12.345, 9.187], [-8.338, 11.046, 9.187], [0.975, 1.949, 9.187], [-10.288, 7.147, 9.187], [2.924, 5.848, 9.187], [0.542, 4.548, 9.187], [-1.841, 3.249, 9.187], [2.491, 8.447, 9.187], [0.108, 7.147, 9.187], [-2.274, 5.848, 9.187], [-4.656, 4.548, 9.187], [-0.325, 9.746, 9.187], [-2.707, 8.447, 9.187], [-5.09, 7.147, 9.187], [-3.14, 11.046, 9.187], [-6.064, 5.198, 7.0], [-4.115, 9.096, 7.0], [-6.497, 7.797, 7.0], [-4.548, 11.695, 7.0], [-6.931, 10.396, 7.0], [-9.313, 9.096, 7.0], [-8.88, 6.497, 7.0], [-7.364, 12.995, 7.0], [1.949, 3.898, 7.0], [-0.433, 2.599, 7.0], [0.0, 0.0, 7.0], [1.516, 6.497, 7.0], [-0.866, 5.198, 7.0], [-3.249, 3.898, 7.0], [1.083, 9.096, 7.0], [-1.3, 7.797, 7.0], [-3.682, 6.497, 7.0], [-1.733, 10.396, 7.0]]}, "structure_after_dft": {"cell_A": [[3.898, 7.797, 0.0], [-11.695, 7.797, 0.0], [0.0, 0.0, 31.284]], "symbols": ["Bi", "Br", "Bi", "O", "O", "Br", "Bi", "Br", "Bi", "O", "O", "Br", "Bi", "Br", "Bi", "O", "O", "Br", "Bi", "Br", "Bi", "O", "O", "Br", "Bi", "Br", "Bi", "O", "O", "Br", "Bi", "Br", "Bi", "O", "O", "Br", "Bi", "Br", "Bi", "O", "O", "Br", "Bi", "Br", "Bi", "O", "O", "Br", "Mo", "Mo", "Mo", "Mo", "Mo", "Mo", "Mo", "Mo", "Mo", "Mo", "Mo", "Mo", "Mo", "Mo", "Mo", "Mo", "Mo", "Mo", "Mo", "Mo", "Mo", "Mo", "Mo", "Mo", "Mo", "Mo", "Mo", "Mo", "Mo", "Mo", "Mo", "Mo", "Mo", "Mo", "Mo", "Mo", "Mo", "Mo", "Mo", "Mo", "Mo", "Mo", "Mo", "Mo", "Mo", "Mo", "Mo", "Mo", "Mo", "Mo", "Mo", "Mo", "Mo", "Mo", "Mo", "Mo", "Mo", "Mo", "Mo", "Mo", "Mo", "Mo", "Mo", "Mo", "Mo", "Mo", "Mo", "Mo", "Mo", "Mo", "Mo", "Mo", "Mo", "Mo", "Mo", "Mo", "Mo", "Mo", "Mo", "Mo", "Mo", "Mo", "Mo", "Mo", "Mo", "Mo", "Mo", "Mo", "Mo", "Mo"], "positions_A": [[-9.309, 9.1, 22.676], [-7.366, 11.046, 24.255], [-7.366, 11.042, 20.198], [-9.3, 11.063, 21.41], [-7.355, 9.116, 21.403], [-9.307, 9.1, 18.632], [-9.303, 13.008, 22.685], [-7.343, 14.958, 24.265], [-7.348, 14.954, 20.198], [-9.301, 14.948, 21.392], [-7.357, 12.999, 21.402], [-9.368, 12.959, 18.409], [-5.4, 5.2, 22.673], [-3.452, 7.146, 24.25], [-3.475, 7.169, 20.182], [-5.414, 7.149, 21.418], [-3.458, 5.202, 21.393], [-5.452, 5.204, 18.592], [-5.413, 9.098, 22.68], [-3.459, 11.039, 24.255], [-3.459, 11.059, 20.188], [-5.413, 11.052, 21.395], [-3.468, 9.1, 21.405], [-5.477, 9.009, 18.39], [-5.41, 12.992, 22.686], [-3.451, 14.951, 24.245], [-3.462, 14.926, 20.177], [-5.415, 14.936, 21.411], [-3.467, 12.977, 21.417], [-5.35, 13.036, 18.408], [-1.504, 1.306, 22.676], [0.446, 3.255, 24.245], [0.444, 3.28, 20.175], [-1.503, 3.256, 21.417], [0.439, 1.288, 21.4], [-1.439, 1.395, 18.386], [-1.517, 5.205, 22.672], [0.442, 7.165, 24.251], [0.438, 7.145, 20.184], [-1.5, 7.165, 21.383], [0.449, 5.226, 21.415], [-1.466, 5.202, 18.593], [-1.509, 9.101, 22.672], [0.437, 11.052, 24.251], [0.455, 11.034, 20.182], [-1.518, 11.037, 21.384], [0.449, 9.102, 21.404], [-1.511, 9.1, 18.46], [0.002, -0.006, 15.848], [1.928, 3.887, 15.93], [-0.426, 2.615, 15.908], [1.535, 6.484, 15.886], [-0.905, 5.208, 15.939], [-3.251, 3.886, 15.846], [1.118, 9.08, 15.891], [-1.323, 7.8, 15.922], [-3.677, 6.508, 15.845], [-6.024, 5.186, 15.939], [-1.704, 10.393, 15.923], [-4.149, 9.112, 15.89], [-6.503, 7.781, 15.906], [-8.858, 6.508, 15.928], [-4.563, 11.707, 15.886], [-6.932, 10.402, 15.848], [-9.313, 9.097, 15.95], [-7.361, 12.993, 15.864], [-10.288, 7.147, 13.722], [-8.338, 11.046, 13.722], [0.975, 1.949, 13.722], [2.924, 5.848, 13.722], [0.542, 4.548, 13.722], [-1.841, 3.249, 13.722], [2.491, 8.447, 13.722], [0.108, 7.147, 13.722], [-2.274, 5.848, 13.722], [-4.656, 4.548, 13.722], [-0.325, 9.746, 13.722], [-2.707, 8.447, 13.722], [-5.09, 7.147, 13.722], [-7.472, 5.848, 13.722], [-3.14, 11.046, 13.722], [-5.523, 9.746, 13.722], [-7.905, 8.447, 13.722], [-5.956, 12.345, 13.722], [-8.88, 6.497, 11.456], [-6.931, 10.396, 11.456], [-9.313, 9.096, 11.456], [-7.364, 12.995, 11.456], [1.949, 3.898, 11.456], [-0.433, 2.599, 11.456], [0.0, 0.0, 11.456], [1.516, 6.497, 11.456], [-0.866, 5.198, 11.456], [-3.249, 3.898, 11.456], [1.083, 9.096, 11.456], [-1.3, 7.797, 11.456], [-3.682, 6.497, 11.456], [-6.064, 5.198, 11.456], [-1.733, 10.396, 11.456], [-4.115, 9.096, 11.456], [-6.497, 7.797, 11.456], [-4.548, 11.695, 11.456], [-7.472, 5.848, 9.192], [-5.523, 9.746, 9.192], [-7.905, 8.447, 9.192], [-5.956, 12.345, 9.192], [-8.338, 11.046, 9.192], [0.975, 1.949, 9.192], [-10.288, 7.147, 9.192], [2.924, 5.848, 9.192], [0.542, 4.548, 9.192], [-1.841, 3.249, 9.192], [2.491, 8.447, 9.192], [0.108, 7.147, 9.192], [-2.274, 5.848, 9.192], [-4.656, 4.548, 9.192], [-0.325, 9.746, 9.192], [-2.707, 8.447, 9.192], [-5.09, 7.147, 9.192], [-3.14, 11.046, 9.192], [-6.064, 5.198, 7.024], [-4.115, 9.096, 7.024], [-6.497, 7.797, 7.024], [-4.548, 11.695, 7.024], [-6.931, 10.396, 7.024], [-9.313, 9.096, 7.024], [-8.88, 6.497, 7.024], [-7.364, 12.995, 7.024], [1.949, 3.898, 7.024], [-0.433, 2.599, 7.024], [0.0, 0.0, 7.024], [1.516, 6.497, 7.024], [-0.866, 5.198, 7.024], [-3.249, 3.898, 7.024], [1.083, 9.096, 7.024], [-1.3, 7.797, 7.024], [-3.682, 6.497, 7.024], [-1.733, 10.396, 7.024]]}}], "notes_on_the_results": {"notes": ["in the slab's own method the sheet's conduction edge lies at −0.56 eV from the Fermi level, so with 0.1 eV of smearing electrons enter that band and hold the Fermi level there; the electron barrier uses HSE06's edge with its spin–orbit shift, which lies at −0.18 eV from that one", "a negative electron barrier means that there is none, and its size is overstated, by up to 0.18 eV, since in the slab's own method, which has no spin–orbit coupling, that band begins to fill so much later", "some of the sheet's atoms lie about a bond's length from the contact's, so mixed states may lie in its gap"]}, "run_times": ["starting structure from the learned potential PET-MAD, 2 runs (120 to 138 atoms): 61 to 76 s each on 16 vCPUs (AMD EPYC, Intel Xeon).", "r²SCAN+rVV10 relaxation in our DFT code, 2 runs (120 to 138 atoms): 722 to 1,176 s each on 60 vCPUs (AMD EPYC).", "r²SCAN+rVV10 single point in our DFT code, 2 runs (120 to 138 atoms): 197 to 242 s each on 60 vCPUs (AMD EPYC, Intel Xeon).", "r²SCAN+rVV10 single points on the whole and its two parts in our DFT code, 2 runs (120 to 138 atoms): 128 to 192 s each on 60 vCPUs (AMD EPYC).", "HSE06 run on the free sheet of BiOBr for its spin–orbit shifts, without the coupling, started from r²SCAN, in our DFT code (6 atoms): 557 s on 16 vCPUs (Intel Xeon).", "HSE06 run on the free sheet of BiOBr for its spin–orbit shifts, with the coupling, started from r²SCAN, in our DFT code (6 atoms): 3,389 s on 16 vCPUs (Intel Xeon)."]}